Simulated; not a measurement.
{"formula": "CrRh7", "space_group": "Fm-3m", "property": "magnetocrystalline anisotropy and orbital moments", "method": {"name": "r²SCAN with spin–orbit coupling, by second variation with a local stand-in for r²SCAN's exchange–correlation kernel in the spins' response", "program": "dft", "known_error": "We haven't tested its orbital moments against measurements."}, "notes": ["Orbital moments are means over a site's atoms, within atomic spheres, in second variation, and positive where parallel to the atom's spin.", "The finest k-mesh has 343 points, with 71 empty bands and a smearing of 0.1 eV.", "An element's sites are numbered as they come in the structure.", "The remaining notes are on the crystal's structure and ground state.", "r²SCAN can give a metal moments that are too large, or that the real one lacks, and can choose the wrong order."], "structure": {"cell": {"a": 7.591}, "sites": [["Cr", "4a", 0, 0, 0], ["Rh", "4b", 0.5, 0.5, 0.5], ["Rh", "24d", 0, 0.25, 0.25]], "relaxed_in": "r²SCAN", "starting_structure": "a calculated one from the Alexandria database"}, "values": {"anisotropy_constant_MJ_per_m3": null, "spin_magnetisation_T": 0.2, "orbital_moments_μB": {"spins along a": {"Cr": 0.011, "Rh1": -0.007, "Rh2": 0.017}}}, "ground_state": {"method": "r²SCAN", "program": "dft", "energy_above_hull_meV_per_atom": 0, "magnetic_order": "ferromagnetic"}, "notes_on_the_results": {"notes": ["Spin–orbit coupling is added to the collinear state by second variation. In r²SCAN the spin moments within atomic spheres are Cr 2.89, Rh1 −0.06, Rh2 −0.20 μB.", "The crystal and its order are cubic, so to second order in the coupling no direction is favoured. The fourth-order constant that is left isn't calculated. In a metal it is usually some hundredths of a MJ/m³, but can be much more where an atom has a large orbital moment."]}, "run_times": {"this_property": ["r²SCAN single point with force-theorem magnetic anisotropy (8 atoms, 7×7×7 k-mesh, spin-polarised): 24 s on 4 vCPUs (AMD EPYC)."]}}